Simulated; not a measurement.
{"formula": "K2TlSbCl6", "space_group": "R3", "property": "refractive index and optical absorption", "method": {"name": "r²SCAN+rVV10 by independent particles, moved to HSE06's gap, without excitons, local fields, phonons or spin–orbit coupling", "program": "dft", "known_error": "In our tests on 54 crystals with direct gaps over 1.2 eV, it missed the refractive index measured below the gap by 3% on average, while Abbe numbers were about a quarter too high, and absorption near the edge was often only half the measured."}, "notes": ["If p, d or f levels of Tl and Sb form a band edge, spin–orbit coupling mixes them, which can shrink the spread between polarisations.", "The onsets share the error of HSE06's gap. In our tests on ten halides of Tl or Pb, HSE06 without spin–orbit coupling missed the measured gap by 0.3 eV on average, either way.", "In our tests on five halides of Tl or Pb, HSE06's gap with the coupling was 0.4 to 1.0 eV narrower than the measured one.", "The remaining notes are on the crystal's structure and ground state.", "Without spin–orbit coupling, the gap in r²SCAN+rVV10 of a halide of Tl or Pb is typically about 10% too narrow.", "With spin–orbit coupling a gap in r²SCAN+rVV10 is usually too narrow, so it needn't be nearer the real one than the gap without."], "caution": "Some of these results are doubtful; see the notes after them.", "structure": {"cell": {"a": 7.738, "c": 18.75}, "sites": [["K", "3a", 0, 0, 0], ["K", "3a", 0, 0, 0.486], ["Tl", "3a", 0, 0, 0.2141], ["Sb", "3a", 0, 0, 0.7046], ["Cl", "9b", 0.0051, 0.388, 0.4437], ["Cl", "9b", 0.0775, 0.6827, 0.2854]], "relaxed_in": "r²SCAN+rVV10", "starting_structure": "a calculated one from the Alexandria database"}, "values": {"refractive_index_at_long_wavelengths": 1.9, "electronic_permittivity": 3.61, "refractive_index_at_589_nm": 1.99, "refractive_index_at_589_nm_by_polarisation": {"across c": 2.0, "along c": 1.97}, "birefringence_at_long_wavelengths": 0.026, "birefringence_at_589_nm": 0.03, "abbe_number": 13, "onset_of_direct_absorption_at_1_per_μm_eV": 3.4, "onset_above_band_gap_eV": 0.0, "onset_of_direct_absorption_at_10_per_μm_eV": 3.73, "direct_absorption_at_589_nm_per_μm": 0, "efficiency_of_an_ideal_solar_cell_0.5_μm_thick_by_direct_absorption_percent": 1.7}, "ground_state": {"method": "r²SCAN+rVV10", "program": "dft", "energy_above_hull_meV_per_atom": 48, "magnetic_order": "none"}, "notes_on_the_results": {"notes": ["Every transition is moved up by 0.44 eV, which makes the least direct gap 3.39 eV, as in HSE06. That is also its band gap.", "The transition across r²SCAN+rVV10's least direct gap, at Γ, is allowed: its Kane energy 2|p|²/m is 3.75 eV, as a mean over polarisations (5.6 across c and 0.00 along c). That is summed over the 2 transitions within about 0.03 eV of the lowest.", "Some polarisation reaches 1 per μm at 3.39 eV, and at 3.48 eV all of them do, a spread of 0.09 eV. By axis, it is first reached at 3.39 eV across c and 3.48 eV along c.", "Up to 10 eV, the mean ε₂, smoothed by 0.1 eV, has peaks of 4.2 at 4.3 eV, 3.4 at 4.9 eV, 5.1 at 6.2 eV and 2.2 at 8.0 eV.", "Spin–orbit coupling, which is left out, narrows the least direct gap by 0.48 eV, and may move the onsets by as much. A solar cell's efficiency could be far from this one."]}, "run_times": {"this_property": ["HSE06 single point with band energies (10 atoms, 3×3×3 k-mesh, bands at 1 k-point): 27 s on 16 vCPUs (Intel Xeon).", "r²SCAN+rVV10 single point with independent-particle optics (10 atoms, 4×4×4 k-mesh, 101 bands, k·p interpolation between the k-points): 60 s on 4 vCPUs (Intel Xeon).", "r²SCAN+rVV10 single point with independent-particle optics (10 atoms, 4×4×4 k-mesh, 1 k-point for the optics, 24 empty bands): 51 s on 4 vCPUs (Intel Xeon).", "Together these used 15 vCPU-minutes."]}}